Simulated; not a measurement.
{"formula": "CuBSe2", "space_group": "I-42d", "property": "point defect", "of": {"defect": "F on Se's site"}, "method": {"name": "HSE06 supercell at one k-point, with the atoms held where r²SCAN left them after a search in PBEsol, and corrected for its size", "program": "VASP 6.6.1, with our DFT code for the band gap and the permittivities, our DFT code for the step to the valence-band top, and pydefect 0.10.1 for the correction", "known_error": "Twenty donors' levels were 0.13 eV from measured ones on average, but the eight deeper than 0.1 eV were 0.3 off and the worst 1.2. Any check of this hybrid's levels against measurement, here or in the notes, used r²SCAN's step from the supercell's highest filled level to the valence-band top. None was repeated with the hybrid's own step, which is used here. That step is calculated in our DFT code, and is taken to be the same in VASP."}, "notes": ["Only the nearest neighbours are listed, so longer bonds may be left out.", "The remaining notes are on the crystal's structure and ground state.", "r²SCAN puts Cu's and Ag's filled d levels too high, so such a compound's gap is typically 0.6 to 1.1 eV too narrow, and can close."], "caution": "Some of these results are doubtful; see the notes after them.", "values": {"host_band_gap_eV": 2.39, "stable_charges": [1, -1, -2], "transition_levels": [{"charges": "+1/-1", "above_valence_band_eV": 1.08, "below_conduction_band_eV": 1.31}, {"charges": "-1/-2", "above_valence_band_eV": 2.22, "below_conduction_band_eV": 0.17}]}, "structure": {"cell": {"a": 5.287, "c": 9.67}, "sites": [["Cu", "4a", 0, 0, 0], ["B", "4b", 0, 0, 0.5], ["Se", "8d", 0.2963, 0.25, 0.125]], "relaxed_in": "r²SCAN", "starting_structure": "a calculated one from the Materials Project"}, "ground_state": {"method": "r²SCAN", "program": "our DFT code", "energy_above_hull_meV_per_atom": 42, "magnetic_order": "none"}, "notes_on_the_results": {"notes": ["Charges from +1 to −3 were calculated, in a supercell of 48 atoms whose images lie 9.7 Å apart. There, at one mean-value k-point, away from Γ, VASP relaxed 18 defect structures with PBEsol, and then, with r²SCAN, the best at each charge that the defect held. A relaxation stops, often at its first step in the second functional, once it is predicted to gain under 4 meV more in the first or 8 meV in the second, and that gain is counted. One that runs out of steps may have up to 50 meV left. The size correction (after Kumagai and Oba) uses a static permittivity of 9.9.", "VASP then ran HSE06 on five of the defect's structures and on the perfect cell, with the atoms held. Those are the states that were stable in r²SCAN or might become so, and the hybrid hasn't tested any other charge. The valence-band top is the perfect cell's highest level, moved by HSE06's own step from its k-point to the true top, and the gap of 2.4 eV is HSE06's by our DFT code. The step from the perfect cell's highest filled level to the valence-band top is 0.47 eV, by two HSE06 runs in our DFT code on r²SCAN's structures: the perfect supercell at its one k-point, and the crystal's own cell on a k-mesh. Having only one k-point shifts that level, usually downwards through the exact exchange, and counting the step from it cancels that error.", "As the Fermi level rises through the gap, the defect's charge goes from +1 to −1, then −2. (+1/−1) lies 1.08 eV above the valence-band top and 1.31 eV below the conduction-band bottom. It takes more than one electron at once (negative U), and there the charge 0 lies 0.14 eV higher. (−1/−2) lies 2.22 eV above the valence-band top and 0.17 eV below the conduction-band bottom.", "Counting from the valence-band top, the study from r²SCAN's energies, in the same gap, has (+1/−1) at 1.03 eV; (−1/−2) at 2.12 eV.", "At a charge of +1, it has 1 B at 1.37 Å, where Se had 2 B at 2.09 Å and 2 Cu at 2.38 Å, and lies 0.7 Å off the site. At a charge of −1, it has 1 B at 1.37 Å and 2 Cu at 2.46 to 2.57 Å, where Se had 2 B at 2.09 Å and 2 Cu at 2.38 Å, and lies 1.0 Å off the site, and 2 Cu atoms have moved 1.4 to 1.5 Å off their sites. At a charge of −2, with one unpaired electron and 31% of the atoms' spin on one B, it has 1 B at 1.37 Å and 1 Cu at 2.39 Å, where Se had 2 B at 2.09 Å and 2 Cu at 2.38 Å, and lies 1.1 Å off the site, and one Cu atom has moved 1.7 Å off its site.", "That near the conduction-band bottom, and at so high a charge, (−1/−2) may not lie in the gap at all, given the error of the correction for the cell's size."]}, "run_times": {"this_property": ["Our DFT code, r²SCAN single point (8 atoms, 75 k-points): 4 s on 4 vCPUs (AMD EPYC).", "Our DFT code, HSE06 single point with band energies (8 atoms, 75 k-points, bands at 2 k-points): 17 s on 16 vCPUs (AMD EPYC).", "Our DFT code, r²SCAN single point with band energies (8 atoms, 147 k-points, bands at 4 k-points): 13 s on 4 vCPUs (AMD EPYC).", "Our DFT code, r²SCAN DFPT Γ-point phonons, permittivity and Born charges with their ground state (8 atoms, 5×5×5 k-mesh, 5×5×5 k-mesh for the density and further k-points of its own for the field's response): 31 s on 16 vCPUs (Intel Xeon).", "pydefect, finite-size charge corrections, 23 runs: 2 s each on 4 vCPUs (Intel Xeon), summing to 46 s.", "Our DFT code, HSE06 single point of the perfect supercell for the step to the valence-band top (48 atoms, 1 k-point): 12 s on 16 vCPUs (Intel Xeon).", "Our DFT code, HSE06 single point with band edges for the step to the valence-band top (8 atoms, 180 k-points): 16 s on 16 vCPUs (Intel Xeon).", "Its runs, timed or not, include those on the perfect crystal, and the semilocal search for the defect's structures."]}}